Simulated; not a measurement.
{"formula": "CuCo2Cl6", "space_group": "C2/c", "property": "Bader charges", "method": {"name": "r²SCAN+U+rVV10 (U = 2.3 eV on Co), with Bader's analysis of the density", "program": "our DFT code", "known_error": "In our tests on over 100 crystals, our DFT code's and VASP's mean charges of an element differed by 0.01 e in the median, and by about 0.3 e at most, in perchlorates, where our DFT code's match a calculation with all the electrons."}, "notes": ["Sites are numbered by element in the order of the structure's list, and are given only where an element's atoms differ by 0.05 e or more.", "A Bader charge is not an oxidation state: in a salt it's usually smaller, and in an alloy it also counts how the atoms share the space.", "Our own script averages the atoms' charges, and gives any maximum of the density on a bond between two like atoms of a non-metal or metalloid to those atoms.", "The remaining notes are on the crystal's structure and ground state.", "r²SCAN binds monovalent Cu in halides too weakly against divalent Cu and the metal, by 0.3 to 0.5 eV for each Cu atom in our tests against measurement. So it makes the real CuCl, CuBr and CuI unstable, and halides with less Cu too stable.", "r²SCAN+U+rVV10 can choose the wrong magnetic order, or give one to a crystal that really has none."], "caution": "The crystal's structure or ground state is in some doubt; see the notes after the results.", "values": {"mean_charges_e": {"Cu": 1.0, "Co": 1.23, "Cl": -0.58}, "charges_of_unlike_sites_e": {"Cl1": -0.56, "Cl2": -0.55, "Cl3": -0.62}, "mean_basin_volumes_Å3": {"Cu": 12.3, "Co": 12.6, "Cl": 29.1}}, "structure": {"cell": {"a": 13.361, "b": 11.38, "c": 6.202, "beta": 115.97}, "sites": [["Cu", "4e", 0, 0.1719, 0.25], ["Co", "8f", 0.1931, 0.4067, 0.3071], ["Cl", "8f", 0.1226, 0.0937, 0.6005], ["Cl", "8f", 0.1189, 0.237, 0.1088], ["Cl", "8f", 0.1299, 0.4234, 0.5925]], "relaxed_in": "r²SCAN+U+rVV10 (U = 2.3 eV on Co)", "starting_structure": "a calculated one from the Alexandria database"}, "ground_state": {"method": "r²SCAN+U+rVV10", "program": "our DFT code", "energy_above_hull_meV_per_atom": 91, "magnetic_order": "antiferromagnetic"}, "notes_on_the_results": {"notes": ["The remaining notes are on the crystal's structure and ground state.", "The crystal's relaxation moved far from the starting structure.", "The crystal has moments on Cu, which has no U, and in our tests on such compounds the gap in r²SCAN+U+rVV10 was typically a third of HSE06's."]}, "run_times": {"this_property": ["Our DFT code, r²SCAN+U+rVV10 single point with Bader charges (18 atoms, 96 k-points, spin-polarised): 1.9 min on 16 vCPUs (Intel Xeon)."]}}